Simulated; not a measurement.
{"formula": "Sc3Sn", "space_group": "P6_3/mmc", "property": "optical response and colour of a metal", "method": {"name": "r²SCAN", "program": "dft", "known_error": "In our tests on 21 metals, its reflectance near 633 nm missed the measured one by 4 percentage points in the median, but by 19 to 28 in copper, TiN and AuAl₂, and in an earlier test by 38 in VN."}, "notes": ["The spectrum is that of independent particles, without local fields or spin–orbit coupling. The free electrons' damping isn't calculated, but taken as 0.1 eV. The transitions between bands are smeared by 0.1 eV, and their lifetimes, which would smooth peaks and dips, are left out.", "A reflectance is a flat surface's at normal incidence, and the colour is that of its mirror reflection in daylight. They and ε are means over polarisations. The film is free-standing and has that mean ε, and the sunlight is AM1.5G. The sphere is far smaller than the wavelength, and a value for a range is a mean over photon energy. The dip is the lowest clear local minimum from 390 to 750 nm, and its place is only rough.", "These are the figures of the magnetic order that is given, and can change much with that order. The plasma energy and colour can be far off if the moments are false.", "The lowest plasmon is taken as the first energy at which ε₁ rises through zero with an ε₂ under 2, or under 5 if that zero is sharp. The strongest peak of energy loss can lie far higher. Over 8 eV ε₁ often grazes zero, so the plasmon can be many eV wide, and another zero could have counted. Its energy hasn't been tested against measurement.", "The remaining notes are on the crystal's structure and ground state.", "r²SCAN can give a metal moments that are too large, or that the real one lacks, and can choose the wrong order."], "caution": "The crystal's structure or ground state is in some doubt; see the notes after the results.", "structure": {"cell": {"a": 6.364, "c": 5.197}, "sites": [["Sc", "6h", 0.8309, 0.6618, 0.25], ["Sn", "2c", "1/3", "2/3", 0.25]], "relaxed_in": "r²SCAN", "starting_structure": "a calculated one from the Materials Project"}, "values": {"unscreened_plasma_energy_of_free_electrons_eV": 2.66, "least_unscreened_plasma_energy_over_polarisations_eV": 2.6, "polarisation_of_plasmon_and_onset": "none, as they are those of the mean ε", "lowest_plasmon_eV": 14.21, "interband_onset_eV": null, "reflectance_percent": {"450 nm": 43, "550 nm": 52, "633 nm": 51, "650 nm": 50}, "permittivity_at_633_nm": {"ε1": 4.1, "ε2": 20}, "dip_in_reflectance": {"wavelength_nm": 740, "reflectance_percent": 46}, "interband_ε2": {"0.5 eV": 42, "0.75 eV": 32, "1 eV": 21, "1.25 eV": 16, "1.5 eV": 17, "2 eV": 20, "3 eV": 9.2, "5 eV": 9.2}, "colour_CIELAB": {"L*": 77, "a*": -3, "b*": 8, "C*": 8}, "sunlight_absorbed_by_an_opaque_piece_percent": 50, "daylight_through_a_10_nm_film_percent": 26, "width_of_hyperbolic_range_eV": 0.0, "absorption_of_a_small_sphere_in_water_um2_per_um3": {"400 to 700 nm": 18, "700 to 1350 nm": 6.5}, "mean_interband_ε2_from_800_to_2500_nm": 25}, "ground_state": {"method": "r²SCAN", "program": "dft", "energy_above_hull_meV_per_atom": 0, "magnetic_order": "ferromagnetic"}, "notes_on_the_results": {"notes": ["The free electrons' plasma energy is 2.66 eV (2.7 across c and 2.6 along c). The mean ε₁ first rises through zero at 1.07 eV, but with an ε₂ of 19 that is too damped to count as a plasmon. The lowest zero that is sharp, or has little loss, is the plasmon at 14.21 eV.", "Up to 8 eV, the mean ε₂ of the transitions between bands has a local peak of 11 at 4.6 eV. It is already over 1 at 0.3 eV, the lowest energy that is looked at, so no onset is given. A clear window, in which it stays under 1 just above the plasmon, is looked for only where the plasmon lies under 5 eV.", "The absorption of a small sphere of it in water has no strong, clear peak between 0.5 and 5 eV, but rises to 56 μm² per μm³ by 5 eV. The sphere's plasmon needs ε₁ near −3.5 and a small ε₂.", "From 0.70 eV to 1.10 eV, ε₁ is negative for one polarisation and positive for another, and that is the widest of several such stretches. But to count as hyperbolic it has to be larger in size than ε₂ in both, and no such range is 0.05 eV wide. Within that stretch it comes nearest at 0.88 eV, where ε is −8.1 + 27i across c and 7.8 + 26i along c.", "The remaining notes are on the crystal's structure and ground state.", "Learned potentials relaxed some other structures of this formula and put them higher, and DFT didn't calculate them, so one may still be lower."]}, "run_times": {"this_property": ["r²SCAN single point with independent-particle optics (8 atoms, 640 k-points, 82 empty bands, k·p interpolation between the k-points, spin-polarised): 22 min on 4 vCPUs (AMD EPYC)."]}}